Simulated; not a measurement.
{"formula": "ZnGeN2", "space_group": "Pna2_1", "property": "barrier to an ion's migration", "of": {"ion": "Zn", "charge": 2, "mechanism": "vacancy", "path": "the easiest"}, "method": {"name": "r²SCAN in a supercell, on paths from nudged elastic bands in the learned potential PET-MAD", "program": "The DFT code, with UPET 0.3.1 and ASE 3.30 for the paths", "known_error": "For doubly charged ions in crystals without moments we have compared only four barriers with measurements, which plain r²SCAN missed by 0.1 to 0.3 eV, three of them too low."}, "notes": ["The barrier is the least energy, above the lowest form of one isolated vacancy, at which the hops that were found join into an endless path. The energy to make the vacancy, its binding to other defects, and zero-point motion are left out.", "The supercell has 64 atoms and repeats every 9.9 Å, with the crystal's lattice held. The vacancy is made by removing Zn²⁺, against a uniform background charge, so no polaron goes with it.", "The potential's own values, the neighbours at the saddle and the size corrections come from structures that the learned potential PET-MAD relaxed and DFT didn't. The potential was trained on r²SCAN, and has no notion of charge.", "Each energy has its own size correction, for the strain between the defect and its periodic copies, which the potential finds in a cell of 256 atoms. By a sum over point charges, the charge's interaction with its copies makes the barrier too high by about 0.8 eV divided by the static permittivity, which wasn't calculated.", "The limiting hop is that of DFT's path, and needn't be the one that sets the potential's own barrier.", "Fixed settings of the search for hops, unless a run says otherwise: BFGS relaxes the defect's forms to 0.015 eV/Å or for 150 steps, whichever comes first. A band starts with 5 to 9 images between its ends, and has springs of 1 eV/Å² and the improved tangent. FIRE moves it to 0.3 eV/Å or for 25 steps, and then, with its top image climbing and looser limits for the others, to 0.04 eV/Å or for 80 steps. A band that passes a resting place is split there. A top image that hasn't settled is then moved on its own, by BFGS. A hop is given up if its ends relax to other places, if over 0.12 eV/Å is left on its top image, or if an atom jumps over 2.2 Å between images. In a larger cell BFGS relaxes each form and saddle to 0.01 eV/Å or for 110 steps, with a saddle kept from moving along its band. Any band still running 120 minutes into the search is stopped, and so is any relaxation at 180 minutes.", "Fixed settings of DFT's correction of a hop: it takes up to 10 quasi-Newton steps, which start from the potential's force constants and move no atom over 0.2 Å. They end once the next is predicted to change the energy by under 0.02 eV, or 0.06 after the last that is allowed, and that change is added. A saddle whose first forces reach 0.15 eV/Å (rms) is also tested by a step off it, if any step is left.", "The remaining notes are on the crystal's structure and ground state.", "The gap in r²SCAN is typically 20 to 30% too narrow, by our tests."], "caution": "Some of these results are doubtful; see the notes after them.", "values": {"barrier_eV": 1.25, "path_crosses_the_crystal": "along a", "hops_calculated_in_DFT": [{"between": "two Zn sites", "length_Å": 3.16, "direction": "along ⟨210⟩", "saddle_above_the_lowest_form_eV": 1.25}, {"between": "two Zn sites", "length_Å": 3.18, "saddle_above_the_lowest_form_eV": 1.35}], "neighbours_of_the_moving_ion": {"at_the_limiting_saddle": "1 N at 1.87 Å, 4 more N at 2.29 to 2.40 Å and 2 Ge at 2.60 to 2.78 Å", "nearest_other_atom_there": "N at 2.95 Å", "nearest_N_there_had_they_not_moved": "1.70 Å", "nearest_N_when_it_is_on_its_lattice_site": "4 at 2.04 Å"}, "size_correction_in_the_barrier_eV": -0.08, "by_the_learned_potential_alone": {"barrier_eV": 1.26, "energies_along_the_limiting_hop_without_size_correction_eV": [0.0, 0.49, 1.1, 1.37, 0.95, 0.39, 0.0], "limiting_hop_bows_by_Å": 0.4}}, "structure": {"cell": {"a": 5.447, "b": 6.425, "c": 5.187}, "sites": [["Zn", "4a", 0.0837, 0.1245, 0], ["Ge", "4a", 0.0766, 0.6254, 0.0009], ["N", "4a", 0.0661, 0.61, 0.3596], ["N", "4a", 0.0979, 0.1403, 0.393]], "relaxed_in": "r²SCAN", "starting_structure": "a measured one from the Crystallography Open Database"}, "ground_state": {"method": "r²SCAN", "program": "dft", "energy_above_hull_meV_per_atom": 0, "magnetic_order": "none"}, "notes_on_the_results": {"notes": ["For the lowest vacancy, the limiting saddle and the other saddle, DFT's energy is that of a structure which the potential relaxed and DFT didn't, since DFT's forces on it were already small.", "On the potential's vacancy and saddle, r²SCAN found forces of 0.06 eV/Å (rms), so small that the energy to be gained by relaxing was only estimated.", "Joining hops into one network in all three directions takes 1.35 eV, by a calculation that rests partly on structures which only the potential relaxed.", "In the supercell the potential has 1.32 eV for the saddle that limits its own easiest path, and on the same structures, with no atom moved, a second potential, PET-OMat, has 1.47 eV.", "The search follows a limited number of forms and hops, and can miss a lower path. Of 4 candidate hops, 2 were followed to a saddle."]}, "run_times": {"this_property": ["The learned potential PET-MAD, relaxations and nudged elastic bands for a vacancy's hops (63 atoms, at least 2 paths, minima and saddles relaxed again with 255 atoms): 2.8 min on 16 vCPUs (AMD EPYC).", "The learned potential PET-MAD, finite-difference Hessian to precondition DFT's steps, 3 runs (63 atoms): 40 to 51 s each on 4 vCPUs (Intel Xeon), summing to 2.4 min.", "r²SCAN single point, 3 runs (63 atoms, 1 k-point, charged cell): 36 to 38 s each on 4 vCPUs (AMD EPYC), summing to 1.8 min.", "Together these used 62 vCPU-minutes."]}}